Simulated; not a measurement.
{"formula": "Na2Se", "space_group": "Fm-3m", "property": "point defect", "of": {"defect": "Ca on Na's site"}, "method": {"name": "r²SCAN+rVV10 supercell at one k-point, searched from several starting structures in PBEsol, corrected for its size, and set against HSE06's band edges", "program": "VASP 6.6.1, with our DFT code for the band edges and the permittivity, and pydefect 0.10.1 for the correction"}, "notes": ["Charges from +1 to −1 were calculated, in a supercell of 48 atoms whose images lie 11.7 Å apart. There, at one mean-value k-point, away from Γ, VASP relaxed ten defect structures with PBEsol, and then, with r²SCAN+rVV10, the best at each charge that the defect held. A relaxation stops, often at its first step in the second functional, once it is predicted to gain under 4 meV more in the first or 8 meV in the second, and that gain is counted. One that runs out of steps may have up to 50 meV left. The size correction (after Kumagai and Oba) uses a static permittivity of 6.3.", "The remaining notes are on the crystal's structure and ground state.", "The gap in r²SCAN+rVV10 is typically 20 to 30% too narrow, by our tests."], "caution": "Some of these results are doubtful; see the notes after them.", "values": {"host_band_gap_eV": 3.04, "stable_charges": [1, 0], "transition_levels": [{"charges": "+1/0", "above_valence_band_eV": 2.96, "below_conduction_band_eV": 0.09, "kind": "shallow donor"}], "formation_energy_with_fermi_level_at_valence_band_top_eV": {"+1": -2.06, "0": 0.9}, "formation_energy_with_fermi_level_in_mid_gap_eV": -0.54, "growth_for_these_energies": {"favours_the_defect": "most", "chemical_potentials_from_elements_at_0_K_eV": {"Ca": -0.92, "Na": 0.0}, "in_equilibrium_with": ["elemental Na", "solid CaSe from the Materials Project"]}}, "structure": {"cell": {"a": 6.751}, "sites": [["Na", "8c", 0.25, 0.25, 0.25], ["Se", "4a", 0, 0, 0]], "relaxed_in": "r²SCAN+rVV10", "starting_structure": "a measured one from the Crystallography Open Database"}, "ground_state": {"method": "r²SCAN+rVV10", "program": "our DFT code", "energy_above_hull_meV_per_atom": 0, "magnetic_order": "none"}, "notes_on_the_results": {"notes": ["Aligned by the mean electrostatic potential, HSE06's valence-band top lies 0.33 eV below r²SCAN+rVV10's, and its conduction-band bottom 0.06 eV above r²SCAN+rVV10's, whose gap is 2.65 eV with the supercell's settings. Unless it is said below, a deep level stays put while those edges move, so its depth changes by that edge's shift.", "The level (+1/0) is shallow: no deeper state of its electron was found by a search that began in PBEsol, and a hydrogen-like model with a calculated band mass of 0.26 free-electron masses binds it by roughly 0.089 eV.", "At a charge of +1, it has 4 Se at 2.87 Å and 6 Na at 3.49 Å, where Na had 4 Se at 2.92 Å and 6 Na at 3.38 Å.", "At a charge of −1 the extra electrons spread widely from each of the search's usual starting structures that settled in PBEsol, whose conduction band lies too low. So four distorted starting structures were relaxed again at a k-point where that band lies 1.03 eV higher. None gave a settled structure with those electrons localised in the gap. A DX centre isn't ruled out.", "With the Fermi level less than 2.06 eV above the valence-band top its energy is below zero, so it would form until it had pushed the Fermi level back.", "Only the nearest neighbours are listed, so longer bonds may be left out. HSE06 often makes so wide a gap too narrow, by a few tenths of an eV or, in the widest, by over 2 eV, so levels may lie further from one edge or both than is given, and one just inside the true gap may be missed. The edges' error also passes into the formation energies of charged states, and of those with a shallow or localised carrier.", "The remaining notes are on the crystal's structure and ground state.", "Learned potentials relaxed some other structures of this formula and put them higher, and DFT didn't calculate them, so one may still be lower."], "on_the_method": {"known_error": "Twenty donors' levels were 0.15 eV from measured ones on average, but the seven deeper than 0.1 eV were 0.4 off and the worst 1.4; formation energies were 0.5 eV off for Schottky and Frenkel pairs, nearly all in halides, and a like calculation of neutral oxygen vacancies was 0.8 eV off."}}, "run_times": {"this_property": ["Our DFT code, r²SCAN single point, 2 runs (3 atoms): 4 s (5×5×5 k-mesh) and 5 s (8×8×8 k-mesh) on 4 vCPUs (AMD EPYC).", "Our DFT code, r²SCAN single point with band energies, 2 runs (3 atoms, 5×5×5 k-mesh): 5 s (bands at 9 k-points) and 6 s (bands at 47 k-points) on 4 vCPUs (AMD EPYC).", "Our DFT code, HSE06 single point with band energies (3 atoms, 5×5×5 k-mesh, bands at 1 k-point): 8 s on 16 vCPUs (AMD EPYC).", "Our DFT code, r²SCAN single point with band energies (3 atoms, 6×6×6 k-mesh, bands at 4 k-points): 6 s on 4 vCPUs (AMD EPYC).", "Our DFT code, r²SCAN DFPT Γ-point phonons, permittivity and Born charges with their ground state (3 atoms, 6×6×6 k-mesh, further k-points of its own for the field's response): 21 s on 4 vCPUs (AMD EPYC).", "pydefect, finite-size charge corrections, 9 runs: 2 to 3 s each on 4 vCPUs (AMD EPYC), summing to 19 s.", "Its runs, timed or not, include those on the perfect crystal, and any on an element, but not those behind its hull of competing phases."]}}